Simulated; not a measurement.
{"formula": "Ba4PtHgI2", "space_group": "P2/m", "property": "band gap", "method": {"name": "HSE06, without phonons or spin–orbit coupling", "program": "dft", "known_error": "In our tests HSE06 left no gap in two magnets that are measured to have one of about 1 eV or more."}, "notes": ["The calculation keeps the crystal's symmetry, so it could miss a gap that needs orbitals or charges to order, or atoms to pair."], "caution": "The crystal's structure or ground state is in some doubt; see the notes after the results.", "values": {"band_gap_eV": 0.0, "sizes_of_the_largest_moments_within_atomic_spheres_μB": {"Hg": 0.25}}, "structure": {"cell": {"a": 8.149, "b": 4.64, "c": 9.062, "beta": 107.22}, "sites": [["Ba", "2m", 0.2428, 0, 0.7902], ["Ba", "2n", 0.2233, 0.5, 0.2062], ["Pt", "1a", 0, 0, 0], ["Hg", "1e", 0.5, 0.5, 0], ["I", "1f", 0, 0.5, 0.5], ["I", "1g", 0.5, 0, 0.5]], "relaxed_in": "r²SCAN+rVV10", "starting_structure": "a calculated one from the Alexandria database"}, "ground_state": {"method": "r²SCAN+rVV10", "program": "dft", "energy_above_hull_meV_per_atom": 19, "band_gap_eV": 0.0, "band_gap_with_spin_orbit_eV": 0.0, "magnetic_order": "antiferromagnetic"}, "notes_on_the_results": {"notes": ["The remaining notes are on the crystal's structure and ground state.", "Only some starts reach its moments, and DFT often gives such a metal moments that the real one lacks, so this one's may not be real.", "Spin–orbit coupling takes the ground state's largest spin moment from 0.25 to 0.14 μB."]}, "run_times": {"this_property": ["HSE06 single point with band energies (16 atoms, 24 k-points, bands at 10 k-points, spin-polarised): 3.4 min on 32 vCPUs (Intel Xeon).", "PBEsol+U single point (16 atoms, 6 k-points, spin-polarised): 32 s on 4 vCPUs (Intel Xeon).", "HSE06 single point (16 atoms, 24 k-points, spin-polarised): 13 min on 32 vCPUs (Intel Xeon).", "Together these used 9.0 vCPU-hours."]}}